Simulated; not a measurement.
{"formula": "CsSmSiS4", "space_group": "P2_12_12_1", "property": "phonon spectrum", "method": {"name": "harmonic phonons by finite displacements in r²SCAN+rVV10", "program": "Our DFT code for the forces and phonopy 4.13 for the dynamical matrices, with our own scripts for the force constants, their interpolation and the sums", "known_error": "In our tests of r²SCAN on insulators without moments, the highest optical frequency at Γ, without any longitudinal shift, was typically 1.3% from the measured one (91 crystals) and the entropy at 298 K 1.2% (62), with nine in ten within about 6 and 4%, but one soft polar mode was 30% too low. Those tests had phonopy's usual interpolation, and not this one, which hasn't been tested against measurement. It's least sure for the softest sound waves, which it can make too stiff or too soft, and so for the displacements, above all in layers, chains or molecules."}, "notes": ["The force constants are from frozen waves at 8 distinct wavevectors, on a superlattice that is at least 12 Å across.", "The LO–TO splitting is from Born charges and ε∞ found by perturbation theory in our DFT code with r²SCAN.", "The optical frequencies at Γ are without the shift of the longitudinal modes.", "The sums over the modes are given whether or not the crystal survives to each temperature, and leave out anharmonicity and thermal expansion.", "The sums also lack the part of the 4f electrons that are held in the core.", "An instability between the calculated wavevectors could be missed, as could a weak one to a uniform strain.", "The Debye temperature is that of a Debye spectrum with the same mean frequency, and can lie far from the usual one, which rests on the sound waves.", "Wavevectors q are in the reciprocal axes of the conventional cell.", "Our tests of these vibrations against measurement had no crystal with a partly filled 4f shell in the core.", "The remaining notes are on the crystal's structure and ground state.", "Sm is calculated as trivalent, with its 4f electrons held in the core, so their moment and levels are left out. Its PAW file is pslibrary's, regenerated with an added f projector that was set by agreement with VASP.", "Sm's empty 4f level may really lie below the conduction band, and narrow the gap.", "The gap in r²SCAN+rVV10 is usually too narrow, unless a real 4f level lies inside it."], "structure": {"cell": {"a": 6.378, "b": 6.708, "c": 17.629}, "sites": [["Cs", "4a", -0.0032, 0.0098, 0.0325], ["Sm", "4a", 0.2069, 0.5164, 0.728], ["Si", "4a", 0.2109, 0.0182, 0.3353], ["S", "4a", 0.0517, 0.5147, 0.0933], ["S", "4a", 0.0698, 0.7489, 0.8564], ["S", "4a", 0.1061, 0.246, 0.8482], ["S", "4a", 0.1181, 0.0651, 0.221]], "relaxed_in": "r²SCAN+rVV10", "starting_structure": "a measured one from the Crystallography Open Database"}, "values": {"has_imaginary_modes": false, "highest_frequency_cm-1": 587, "optical_frequencies_at_gamma_cm-1": [21, 26, 31, 38, 40, 41, 43, 51, 54, 55, 58, 66, 70, 80, 84, 86, 86, 88, 88, 90, 90, 100, 101, 126, 126, 135, 136, 147, 147, 147, 148, 152, 155, 156, 157, 157, 159, 167, 173, 175, 175, 187, 187, 190, 191, 207, 208, 223, 223, 227, 228, 238, 239, 250, 250, 263, 266, 273, 273, 274, 275, 291, 292, 296, 299, 404, 405, 407, 407, 500, 501, 503, 503, 530, 531, 538, 542, 562, 565, 567, 570], "highest_longitudinal_frequency_at_gamma_cm-1": 587, "frequencies_at_zone_boundary_cm-1": {"q = (0, 0, 1/2)": [13, 13, 16, 16, 32, 32, 36, 36, 40, 40, 49, 49, 57, 57, 68, 68, 83, 83, 88, 88, 90, 90, 91, 91, 100, 100, 126, 126, 136, 136, 147, 147, 148, 148, 156, 156, 156, 156, 159, 159, 174, 174, 175, 175, 187, 187, 190, 190, 208, 208, 223, 223, 228, 228, 238, 238, 250, 250, 266, 266, 273, 273, 275, 275, 292, 292, 300, 300, 405, 405, 407, 407, 500, 500, 504, 504, 531, 531, 543, 543, 564, 564, 573, 573], "q = (1/2, 0, 0)": [33, 33, 38, 38, 42, 42, 45, 45, 50, 50, 52, 52, 64, 64, 71, 71, 80, 80, 82, 82, 89, 89, 90, 90, 106, 106, 121, 121, 137, 137, 138, 138, 151, 151, 155, 155, 161, 161, 164, 164, 165, 165, 173, 173, 191, 191, 195, 195, 206, 206, 223, 223, 232, 232, 235, 235, 247, 247, 250, 250, 275, 275, 288, 288, 296, 296, 303, 303, 404, 404, 405, 405, 500, 500, 505, 505, 530, 530, 540, 540, 571, 571, 584, 584], "q = (0, 1/2, 0)": [34, 34, 36, 36, 48, 48, 52, 52, 57, 57, 59, 59, 62, 62, 66, 66, 74, 74, 80, 80, 81, 81, 84, 84, 130, 130, 132, 132, 139, 139, 139, 139, 148, 148, 149, 149, 158, 158, 159, 159, 178, 178, 179, 179, 199, 199, 200, 200, 221, 221, 222, 222, 235, 235, 235, 235, 256, 256, 257, 257, 277, 277, 277, 277, 284, 284, 285, 285, 402, 402, 402, 402, 513, 513, 516, 516, 535, 535, 535, 535, 559, 559, 562, 562], "q = (0, 1/2, 1/2)": [34, 34, 36, 36, 50, 50, 51, 51, 58, 58, 59, 59, 62, 62, 65, 65, 74, 74, 80, 80, 82, 82, 84, 84, 130, 130, 131, 131, 139, 139, 139, 139, 148, 148, 149, 149, 158, 158, 159, 159, 178, 178, 179, 179, 200, 200, 200, 200, 221, 221, 222, 222, 235, 235, 235, 235, 256, 256, 257, 257, 277, 277, 277, 277, 284, 284, 285, 285, 402, 402, 402, 402, 513, 513, 515, 515, 535, 535, 535, 535, 559, 559, 562, 562], "q = (1/2, 1/2, 0)": [34, 34, 34, 34, 56, 56, 58, 58, 63, 63, 63, 63, 70, 70, 74, 74, 75, 75, 76, 76, 86, 86, 87, 87, 122, 122, 123, 123, 135, 135, 135, 135, 151, 151, 152, 152, 162, 162, 162, 162, 185, 185, 185, 185, 198, 198, 198, 198, 220, 220, 221, 221, 237, 237, 237, 237, 243, 243, 243, 243, 278, 278, 278, 278, 291, 291, 291, 291, 401, 401, 401, 401, 514, 514, 514, 514, 530, 530, 532, 532, 567, 567, 568, 568], "q = (1/2, 1/2, 1/2)": [34, 34, 34, 34, 57, 57, 57, 57, 63, 63, 63, 63, 72, 72, 72, 72, 76, 76, 76, 76, 87, 87, 87, 87, 123, 123, 123, 123, 135, 135, 135, 135, 152, 152, 152, 152, 162, 162, 162, 162, 185, 185, 185, 185, 198, 198, 198, 198, 221, 221, 221, 221, 237, 237, 237, 237, 243, 243, 243, 243, 278, 278, 278, 278, 291, 291, 291, 291, 401, 401, 401, 401, 514, 514, 514, 514, 531, 531, 531, 531, 567, 567, 567, 567], "q = (1/2, 0, 1/2)": [34, 34, 35, 35, 43, 43, 46, 46, 52, 52, 56, 56, 57, 57, 76, 76, 77, 77, 82, 82, 90, 90, 90, 90, 106, 106, 121, 121, 137, 137, 138, 138, 151, 151, 155, 155, 161, 161, 164, 164, 165, 165, 173, 173, 191, 191, 195, 195, 206, 206, 223, 223, 232, 232, 235, 235, 247, 247, 250, 250, 275, 275, 288, 288, 296, 296, 303, 303, 404, 404, 405, 405, 500, 500, 505, 505, 530, 530, 540, 540, 571, 571, 584, 584]}, "dispersion_cm-1": {"(ζ, 0, 0)": {"ζ = 0": [0, 0, 0, 21, 26, 31, 40, 41, 42, 43, 51, 54, 55, 58, 66, 70, 80, 84, 85, 86, 88, 88, 90, 91, 100, 101, 126, 127, 135, 136, 147, 147, 148, 148, 152, 156, 157, 157, 158, 167, 168, 175, 175, 187, 187, 190, 191, 195, 207, 208, 223, 224, 227, 228, 238, 239, 250, 250, 263, 266, 273, 273, 274, 289, 291, 292, 296, 306, 405, 405, 407, 407, 500, 501, 503, 503, 530, 531, 538, 554, 562, 565, 567, 587], "ζ = 1/4*": [22, 26, 31, 34, 37, 37, 40, 44, 50, 53, 54, 54, 56, 59, 67, 68, 77, 81, 85, 85, 87, 88, 90, 91, 103, 103, 124, 124, 135, 135, 142, 143, 146, 148, 155, 156, 161, 163, 163, 165, 168, 172, 173, 176, 189, 190, 194, 197, 207, 207, 223, 223, 230, 231, 235, 236, 244, 250, 255, 258, 272, 277, 288, 289, 290, 292, 303, 306, 404, 404, 406, 406, 500, 500, 504, 504, 530, 530, 540, 545, 566, 569, 577, 586], "ζ = 1/2": [33, 33, 38, 38, 42, 42, 45, 45, 50, 50, 52, 52, 64, 64, 71, 71, 80, 80, 82, 82, 89, 89, 90, 90, 106, 106, 121, 121, 137, 137, 138, 138, 151, 151, 155, 155, 161, 161, 164, 164, 165, 165, 173, 173, 191, 191, 195, 195, 206, 206, 223, 223, 232, 232, 235, 235, 247, 247, 250, 250, 275, 275, 288, 288, 296, 296, 303, 303, 404, 404, 405, 405, 500, 500, 505, 505, 530, 530, 540, 540, 571, 571, 584, 584]}, "(0, ζ, 0)": {"ζ = 0": [0, 0, 0, 21, 26, 31, 38, 40, 41, 43, 51, 54, 56, 58, 66, 70, 80, 84, 86, 86, 88, 88, 90, 90, 101, 116, 126, 126, 136, 137, 147, 147, 147, 148, 152, 155, 156, 157, 159, 160, 167, 173, 175, 179, 187, 190, 191, 191, 207, 211, 223, 223, 227, 233, 238, 239, 250, 256, 263, 266, 273, 274, 275, 277, 291, 293, 296, 299, 405, 405, 407, 407, 500, 503, 503, 523, 530, 536, 538, 542, 562, 565, 567, 570], "ζ = 1/4*": [23, 25, 32, 35, 38, 39, 40, 44, 46, 49, 59, 59, 60, 64, 64, 69, 76, 79, 81, 82, 83, 84, 89, 89, 117, 122, 131, 132, 134, 135, 146, 147, 147, 149, 149, 152, 157, 159, 160, 161, 171, 172, 180, 181, 192, 193, 193, 195, 215, 215, 223, 224, 230, 233, 238, 239, 253, 255, 261, 262, 274, 275, 275, 278, 287, 289, 291, 294, 403, 403, 404, 405, 507, 509, 510, 521, 531, 536, 537, 539, 560, 562, 564, 566], "ζ = 1/2": [34, 34, 36, 36, 48, 48, 52, 52, 57, 57, 59, 59, 62, 62, 66, 66, 74, 74, 80, 80, 81, 81, 84, 84, 130, 130, 132, 132, 139, 139, 139, 139, 148, 148, 149, 149, 158, 158, 159, 159, 178, 178, 179, 179, 199, 199, 200, 200, 221, 221, 222, 222, 235, 235, 235, 235, 256, 256, 257, 257, 277, 277, 277, 277, 284, 284, 285, 285, 402, 402, 402, 402, 513, 513, 516, 516, 535, 535, 535, 535, 559, 559, 562, 562]}, "(0, 0, ζ)": {"ζ = 0": [0, 0, 0, 21, 26, 31, 38, 40, 41, 43, 51, 54, 55, 58, 66, 70, 80, 84, 85, 88, 88, 90, 90, 96, 100, 101, 126, 126, 135, 136, 147, 147, 147, 148, 155, 156, 156, 157, 159, 159, 173, 175, 175, 175, 187, 187, 190, 191, 207, 208, 223, 223, 227, 228, 238, 239, 250, 250, 266, 266, 273, 273, 275, 275, 291, 292, 299, 301, 405, 405, 407, 407, 500, 501, 503, 504, 530, 531, 542, 543, 562, 567, 570, 574], "ζ = 1/4*": [7, 8, 17, 18, 23, 33, 38, 40, 41, 45, 45, 52, 56, 58, 67, 69, 82, 83, 87, 88, 88, 90, 90, 94, 100, 100, 126, 126, 135, 136, 147, 147, 148, 148, 155, 156, 156, 157, 159, 159, 173, 174, 175, 175, 187, 187, 190, 191, 207, 208, 223, 223, 227, 228, 238, 239, 250, 250, 266, 266, 273, 273, 275, 275, 291, 292, 300, 301, 405, 405, 407, 407, 500, 501, 503, 504, 530, 531, 542, 543, 563, 566, 571, 574], "ζ = 1/2": [13, 13, 16, 16, 32, 32, 36, 36, 40, 40, 49, 49, 57, 57, 68, 68, 83, 83, 88, 88, 90, 90, 91, 91, 100, 100, 126, 126, 136, 136, 147, 147, 148, 148, 156, 156, 156, 156, 159, 159, 174, 174, 175, 175, 187, 187, 190, 190, 208, 208, 223, 223, 228, 228, 238, 238, 250, 250, 266, 266, 273, 273, 275, 275, 292, 292, 300, 300, 405, 405, 407, 407, 500, 500, 504, 504, 531, 531, 543, 543, 564, 564, 573, 573]}}, "density_of_states": {"bin_width_cm-1": 40, "percent_of_modes": [6, 16, 8, 13, 13, 10, 8, 6, 0, 0, 5, 0, 5, 5, 5]}, "mean_frequency_cm-1": 219, "mean_frequency_by_element_cm-1": {"Cs": 56, "Sm": 105, "Si": 402, "S": 243}, "debye_temperature_of_the_mean_frequency_K": 420, "widest_gap_cm-1": 95, "branch_groups": [{"branches": 48, "range_cm-1": [0, 200], "kinetic_energy_percent": {"S": 45, "Cs": 25, "Sm": 24}}, {"branches": 20, "range_cm-1": [206, 306], "kinetic_energy_percent": {"S": 91}}, {"branches": 4, "range_cm-1": [401, 407], "kinetic_energy_percent": {"S": 100}}, {"branches": 4, "range_cm-1": [500, 523], "kinetic_energy_percent": {"Si": 60, "S": 39}}, {"branches": 8, "range_cm-1": [530, 587], "kinetic_energy_percent": {"Si": 64, "S": 35}}], "zero_point_energy_meV_per_atom": 40.7, "vibrational_free_energy_meV_per_atom": {"50 K": 40, "100 K": 35, "200 K": 16, "298 K": -13, "600 K": -142, "1000 K": -372}, "vibrational_entropy_J_per_K_mol_atoms": {"50 K": 5.0, "100 K": 12.3, "200 K": 24.0, "298 K": 32.4, "600 K": 48.6, "1000 K": 61.1}, "isochoric_heat_capacity_J_per_K_mol_atoms": {"50 K": 7.4, "100 K": 13.8, "200 K": 19.7, "298 K": 22.1, "600 K": 24.1, "1000 K": 24.6}, "isochoric_specific_heat_at_298_K_J_per_g_K": 0.351, "mean_on_site_force_constant_N_per_m": {"Cs": 29, "Sm": 129, "Si": 324, "S": 141}, "rms_displacement_along_one_axis_at_298_K_Å": {"Cs": 0.162, "Sm": 0.103, "Si": 0.101, "S": 0.113}, "rms_displacement_along_one_axis_at_0_K_Å": {"Cs": 0.051, "Sm": 0.038, "Si": 0.049, "S": 0.055}, "rms_displacement_by_axis_at_298_K_Å": {"Cs": {"a": 0.208, "b": 0.14, "c": 0.124}, "Sm": {"a": 0.098, "b": 0.104, "c": 0.108}, "Si": {"a": 0.098, "b": 0.099, "c": 0.105}, "S": {"a": 0.112, "b": 0.114, "c": 0.112}}}, "ground_state": {"method": "r²SCAN+rVV10", "program": "our DFT code", "energy_above_hull_meV_per_atom": 0, "magnetic_order_without_4f_moments": "none"}, "notes_on_the_results": {"notes": ["For the interpolation, each force constant, apart from the dipoles' part, which is summed by Ewald's method, is shared among its pair's periodic images, with weights that fall as the seventh power of their distance, and the shares are then adjusted to meet Born and Huang's conditions of rotational invariance and zero stress. That leaves the modes at the superlattice's own wavevectors as they were calculated.", "The zone's boundary is listed only where a wave doubles the cell. The softest mode there has 37% of its kinetic energy on Sm, 31% on S and 24% on Cs, and moves the atoms mostly along a.", "The dispersion's lines are in the reciprocal axes of the conventional cell, and run from Γ up to the wave that doubles the primitive cell. A point with * is interpolated, which is least sure for the lowest branches, and can make a real mode imaginary, or an imaginary one real. At ζ = 0 the longitudinal modes have their shift for that direction."]}, "run_times": {"this_property": ["Our DFT code, r²SCAN+rVV10 single point, 191 runs: from 15 s (28 atoms, 32 k-points) to 73 s (56 atoms, 16 k-points) on 16 vCPUs, summing to 2.4 h.", "Our DFT code, r²SCAN DFPT permittivity and Born charges with their ground state (28 atoms, 12 k-points, 72-point k-mesh for the field's response in a reduced basis): 62 s on one H100 GPU.", "phonopy, phonon spectrum and thermal properties from given force constants (28 atoms): 5 s on 4 vCPUs (AMD EPYC).", "phonopy, phonon spectrum and thermal properties from given force constants (28 atoms): 52 s on 1 vCPU (Intel Xeon).", "phonopy, phonon density of states from given force constants (28 atoms): 7 s on 1 vCPU (Intel Xeon).", "phonopy, phonon dispersion from given force constants (28 atoms): 2 s on 1 vCPU (Intel Xeon).", "Together these used 38 vCPU-hours and 62 s of an H100."]}}